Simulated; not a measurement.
{"formula": "K3B6O10Cl", "space_group": "R3m", "property": "lattice thermal conductivity", "of": {"temperature_K": 300}, "method": {"name": "the phonons' Boltzmann equation with three-phonon, four-phonon and isotope scattering, and wave-like tunnelling between branches, on forces from r²SCAN", "program": "The DFT code, and phono3py 4.13, with our own scripts for the force constants, the four-phonon rates and the isotopes' scattering", "known_error": "In our test of r²SCAN near 300 K on 44 crystals that are bonded in three dimensions, it lay typically 13% above single crystals' measured values and 50% above polycrystals', and one in ten was off by a factor of 2. Our first tests had four-phonon rates from the quartic constants alone. With this record's method, on r²SCAN's or r²SCAN+rVV10's forces from the DFT code, 68 crystals' conductivities near 300 K lay a median of 12% above their measured values, and missed them by a factor of 1.3 on average. Most of those have no molecular ion."}, "notes": ["The conductivity is a mean over directions, for the perfect lattice as it is at 0 K, whether or not that survives to this temperature.", "The force constants were fitted to the forces in 70 randomly displaced supercells, with Born charges found by perturbation theory with r²SCAN.", "The strongest bonds set the cubic forces' share, which says little of a loosely held atom.", "The carriers' medians are weighted by the heat that each mode carries, and that of the free path needn't be the product of the other two. These medians follow whichever modes still carry the heat, so more scattering can raise them.", "Branches are counted from the lowest at each wavevector.", "The phonons' mesh has 375 wavevectors, and a listed mode's share of the heat is that of all its equivalent wavevectors together. The modes nearest Γ also stand for the longer waves that the mesh misses, so their shares, and those of the lowest frequencies, depend on the mesh. The four-phonon rates are sampled at random, so the lifetime and share of a mode that is scattered mostly that way can be far off.", "Tunnelling between branches is in the conductivity, and is left out of the shares of the heat and of the medians.", "An element's sites are numbered in the order in which the structure lists them.", "Wavevectors q are in the reciprocal axes of the conventional cell.", "The remaining notes are on the crystal's structure and ground state.", "The gap in r²SCAN is typically 20 to 30% too narrow, by our tests."], "values": {"conductivity_W_per_m_K": 2.0, "isotopically_pure_conductivity_W_per_m_K": 2.0, "conductivity_in_100_nm_grains_W_per_m_K": 1.7, "conductivity_by_axis_within_one_100_nm_grain_W_per_m_K": {"a": 1.7, "b": 1.7, "c": 1.6}, "frequency_below_which_heat_is_carried_in_100_nm_grains_cm-1": {"50%": 95, "90%": 571}, "percent_of_heat_by_the_lowest_three_branches_in_100_nm_grains": 43, "lattice_thermal_diffusivity_mm2_per_s": 1.1, "isochoric_heat_capacity_MJ_per_m3_K": 1.86, "heat_carriers": {"median_free_path_nm": null, "median_speed_km_per_s": 2.5, "median_lifetime_ps": null, "percent_of_heat_capacity_that_carries_half_the_heat": null}, "frequency_below_which_heat_is_carried_cm-1": {"50%": 74, "90%": 555}, "percent_of_heat_by_frequency_cm-1": {"0 to 100": 58, "100 to 200": 15, "200 to 300": 3, "300 to 400": 6, "400 to 500": 6, "500 to 600": 5, "600 to 700": 3, "over 700": 4}, "percent_of_heat_by_branch": {"1": 23, "2": 17, "3": 11, "4": 4, "5": 2, "6": 1, "7 to 60": 42}, "modes_that_carry_the_most_heat": [{"branch": 1, "at": "q = (1/5, 0, 0)", "equivalent_wavevectors": 6, "frequency_cm-1": 29, "speed_km_per_s": 3.7, "lifetime_ps": null, "percent_of_heat": null}, {"branch": 2, "at": "q = (1/5, 0, 0)", "equivalent_wavevectors": 6, "frequency_cm-1": 34, "speed_km_per_s": 4.3, "lifetime_ps": null, "percent_of_heat": null}, {"branch": 3, "at": "q = (1/5, 0, 0)", "equivalent_wavevectors": 6, "frequency_cm-1": 53, "speed_km_per_s": 5.7, "lifetime_ps": null, "percent_of_heat": null}, {"branch": 2, "at": "q = (0, 0, 1/5)", "equivalent_wavevectors": 2, "frequency_cm-1": 31, "speed_km_per_s": 3.9, "lifetime_ps": null, "percent_of_heat": null}, {"branch": 1, "at": "q = (0, 0, 1/5)", "equivalent_wavevectors": 2, "frequency_cm-1": 31, "speed_km_per_s": 3.9, "lifetime_ps": null, "percent_of_heat": null}, {"branch": 3, "at": "q = (0, 0, 1/5)", "equivalent_wavevectors": 2, "frequency_cm-1": 38, "speed_km_per_s": 4.8, "lifetime_ps": null, "percent_of_heat": null}, {"branch": 1, "at": "q = (0, 1/5, 1/5)", "equivalent_wavevectors": 6, "frequency_cm-1": 34, "speed_km_per_s": 3.4, "lifetime_ps": null, "percent_of_heat": null}, {"branch": 2, "at": "q = (1/5, 0, 1/5)", "equivalent_wavevectors": 6, "frequency_cm-1": 34, "speed_km_per_s": 2.7, "lifetime_ps": null, "percent_of_heat": null}], "heat_capacity_weighted_anharmonic_linewidth_percent_of_frequency": 2.7, "that_linewidth_without_four_phonon_scattering_percent": 1.6, "cubic_forces_at_classical_thermal_displacements_percent_of_harmonic": 12, "four_phonon_percent_of_heat_carrying_phonons_scattering": 24, "tunnelling_percent_of_conductivity": 18}, "structure": {"cell": {"a": 10.073, "c": 8.86}, "sites": [["K", "9b", 0.1538, 0.8462, 0], ["B", "9b", 0.1506, 0.8494, 0.5538], ["B", "9b", 0.246, 0.754, 0.3354], ["O", "3a", 0, 0, 0.6601], ["O", "9b", 0.2228, 0.7772, 0.4925], ["O", "18c", 0.0994, 0.4319, 0.257], ["Cl", "3a", 0, 0, 0.2098]], "relaxed_in": "r²SCAN", "starting_structure": "a measured one from the Crystallography Open Database"}, "ground_state": {"method": "r²SCAN", "program": "dft", "energy_above_hull_meV_per_atom": 0, "magnetic_order": "none"}, "notes_on_the_results": {"notes": ["The isotopes' scattering is by Tamura's formula, with each atom's density of modes from our own sum over 16,666 wavevectors, in place of phono3py's widths.", "The four-phonon rates are our own sum of the golden rule. Beside the quartic constants, their amplitude has the cubic ones in second order, which cancel much of the quartic term where stiff bonds swing. Here four-phonon scattering still gives much of the mean linewidth. Small errors in the fitted constants can spoil that cancellation, so the linewidth may be too high, and the conductivity too low.", "Resonances, which the three-phonon rates already count, are subtracted from the four-phonon ones, and a rate that then falls below zero is set to zero.", "The conductivity is the same in every direction, to within 0.1%.", "In a piezoelectric crystal single modes' lifetimes are sensitive to the dynamical quadrupoles, which are left out. So the listed modes have no lifetimes or shares of the heat, and only the speed is given for the carriers.", "The conductivity would be 41% higher without four-phonon scattering, and unchanged in the relaxation-time approximation.", "Our own correction for the longest sound waves, which phono3py's mesh samples poorly, gives 11% of the conductivity.", "The grains' walls are taken to scatter every phonon. The conductivity in grains includes 0.36 W/(m K) of tunnelling, which was calculated again with the walls' scattering added to the modes' widths. The values by axis within one grain include tunnelling.", "Tunnelling isn't calculated again for the mean values without four-phonon scattering and with one isotope of each element, but is held at 0.36 W/(m K).", "By the fitted force constants, the lowest optical mode at Γ is 64 cm⁻¹, with 69% of its kinetic energy on K, 16% on Cl and 10% on O; and the lowest mode of the waves that double the cell, at q = (1/2, 0, 1/2), is 56 cm⁻¹, with 44% of its kinetic energy on O (26% on O3 and 15% on O2), 35% on K and 15% on B. A mode can be low because its atoms are heavy, so these shares needn't show which atom is held most loosely.", "A separate calculation of its harmonic spectrum, by frozen waves, found no imaginary mode at its own wavevectors."]}, "run_times": {"this_property": ["Drawing of randomly displaced supercells: 2 s on 4 vCPUs (Intel Xeon).", "r²SCAN single point, 62 runs: from 7 s (80 atoms, 4 k-points) to 20 s (100 atoms, 2×2×2 k-mesh) on 16 vCPUs (AMD EPYC), summing to 10 min.", "r²SCAN single point, 12 runs: from 11 s to 18 s (both of those: 60 atoms, 4 k-points) on 4 vCPUs (AMD EPYC), summing to 2.8 min.", "r²SCAN DFPT permittivity and Born charges with their ground state (20 atoms, 54 k-points, further k-points of its own for the field's response): 10 s on 16 vCPUs (AMD EPYC).", "phono3py and our own script, phonon Boltzmann transport with three-phonon scattering and randomly sampled four-phonon processes, after a fit of force constants to given forces (20 atoms, 375 three-phonon q-points): 15 min on 16 vCPUs (Intel Xeon).", "Together these used 7.0 vCPU-hours."]}}